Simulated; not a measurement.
{"series": "Loss of F from SiFₙ(NMe2)₄₋ₙ as a radical, in the gas", "what_changes": "the number of F ligands, n", "about": "These values are gathered from the members' own records, and the series may have further members that aren't given here. A pair of members is compared in the methods that have both. The methods disagree on it if two put it in opposite orders, each by more than any stated margin, and it's otherwise too close to tell if one is within that margin. Signs are counted likewise. A percentage is null where the mean size is within the margin. Agreement between methods doesn't show that they're right.", "quantities": [{"quantity": "the reaction's enthalpy at 298 K, in kJ/mol", "methods_and_checks": ["Single points, in Gaussian bases, on PBE0-D3(BJ) structures, with shared vibrational and spin–orbit terms. CCSD(T) is in a triple-zeta basis, with MP2's correction to quadruple zeta. A member may never have been made. The check that follows covers only the members that are marked as within it. On 36 measured main-group bond enthalpies (nearly all to H, halogens or alkyls, and none of them to Ga or In), ωB97M-V is off by a mean of 10 kJ/mol (3.1%), and passes the marks that were set beforehand."], "members": [{"member": "SiF(NMe2)3", "note": "It's within the check.", "ωB97M-V": 686.5, "PBE0-D3(BJ)": 653.4, "r²SCAN-D4": 660.7, "ωB97M(2)": 678.6, "CCSD(T)": 681.4}, {"member": "SiF3(NMe2)", "note": "It's within the check.", "ωB97M-V": 679.0, "PBE0-D3(BJ)": 650.2, "r²SCAN-D4": 658.3, "ωB97M(2)": 674.5, "CCSD(T)": 682.5}, {"member": "SiF4", "note": "It's within the check.", "ωB97M-V": 681.2, "PBE0-D3(BJ)": 654.2, "r²SCAN-D4": 664.1, "ωB97M(2)": 675.5, "CCSD(T)": 686.8}], "agreement": {"margin": 4.0, "all methods": {"on_each_member's_sign": {"agree": 3, "disagree": 0}, "on_each_pair's_order": {"agree": 0, "disagree": 1, "too_close_to_tell": 2}}, "PBE0-D3(BJ) against ωB97M-V": {"on_each_member's_sign": {"agree": 3, "disagree": 0}, "on_each_pair's_order": {"agree": 0, "disagree": 0, "too_close_to_tell": 3}, "mean_difference": -29.6, "mean_absolute_difference_as_percent_of_the_mean_size": 4.3, "mean_absolute_difference_in_changes_between_members_as_percent_of_their_mean_size": 81.3}, "r²SCAN-D4 against ωB97M-V": {"on_each_member's_sign": {"agree": 3, "disagree": 0}, "on_each_pair's_order": {"agree": 0, "disagree": 0, "too_close_to_tell": 3}, "mean_difference": -21.2, "mean_absolute_difference_as_percent_of_the_mean_size": 3.1, "mean_absolute_difference_in_changes_between_members_as_percent_of_their_mean_size": 116.0}, "ωB97M(2) against ωB97M-V": {"on_each_member's_sign": {"agree": 3, "disagree": 0}, "on_each_pair's_order": {"agree": 1, "disagree": 0, "too_close_to_tell": 2}, "mean_difference": -6.03, "mean_absolute_difference_as_percent_of_the_mean_size": 0.9, "mean_absolute_difference_in_changes_between_members_as_percent_of_their_mean_size": 45.3}, "CCSD(T) against ωB97M-V": {"on_each_member's_sign": {"agree": 3, "disagree": 0}, "on_each_pair's_order": {"agree": 0, "disagree": 1, "too_close_to_tell": 2}, "mean_difference": 1.33, "mean_absolute_difference_as_percent_of_the_mean_size": 0.7, "mean_absolute_difference_in_changes_between_members_as_percent_of_their_mean_size": 142.7}}}, {"quantity": "the length of the bond that breaks, in Å", "methods_and_checks": ["Relaxed in PBE0-D3(BJ), in the DFT code. On 33 measured gas-phase bond lengths, PBE0-D3(BJ) is off by a mean of 0.009 Å (0.5%), and passes the marks that were set beforehand."], "members": [{"member": "SiF(NMe2)3", "PBE0-D3(BJ)": 1.608}, {"member": "SiF3(NMe2)", "PBE0-D3(BJ)": 1.581}, {"member": "SiF4", "PBE0-D3(BJ)": 1.561}]}]}